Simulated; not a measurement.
{"formula": "Sc4SbTe4", "space_group": "C2/m", "property": "Bader charges", "method": {"name": "r²SCAN+rVV10, with Bader's analysis of the density", "program": "our DFT code", "known_error": "In our tests on over 100 crystals, our DFT code's and VASP's mean charges of an element differed by 0.01 e in the median, and by about 0.3 e at most, in perchlorates, where our DFT code's match a calculation with all the electrons."}, "notes": ["Sites are numbered by element in the order of the structure's list, and are given only where an element's atoms differ by 0.05 e or more.", "A Bader charge is not an oxidation state: in a salt it's usually smaller, and in an alloy it also counts how the atoms share the space.", "Our own script averages the atoms' charges, and gives any maximum of the density on a bond between two like atoms of a non-metal or metalloid to those atoms.", "Electrons between the atoms, as in an electride, count as an atom's unless the density has a maximum there.", "The values leave out spin–orbit coupling."], "structure": {"cell": {"a": 13.722, "b": 4.116, "c": 10.125, "beta": 120}, "sites": [["Sc", "4i", 0.1982, 0, 0.3042], ["Sc", "4i", 0.4022, 0, 0.0987], ["Sb", "2a", 0, 0, 0], ["Te", "4i", 0.1978, 0, 0.7967], ["Te", "4i", 0.4015, 0, 0.5982]], "relaxed_in": "r²SCAN+rVV10", "starting_structure": "a calculated one from the Alexandria database"}, "values": {"mean_charges_e": {"Sc": 1.63, "Sb": -1.66, "Te": -1.21}, "charges_of_unlike_sites_e": {"Te1": -1.26, "Te2": -1.16}, "mean_basin_volumes_Å3": {"Sc": 12.0, "Sb": 38.0, "Te": 40.4}}, "ground_state": {"method": "r²SCAN+rVV10", "program": "our DFT code", "energy_above_hull_meV_per_atom": 6, "magnetic_order": "none"}, "run_times": {"this_property": ["Our DFT code, r²SCAN+rVV10 single point with Bader charges (9 atoms, 400 k-points): 16 s on 16 vCPUs (AMD EPYC)."]}}